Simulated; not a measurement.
{"formula": "BaVWO6", "space_group": "C2", "property": "magnetic ordering temperature, exchange couplings and magnons", "method": {"name": "r²SCAN+U (U = 1 eV on V and 3 eV on W) fit to collinear orders' energies, with a classical Monte Carlo", "program": "The DFT code and UppASD 6.0.2", "known_error": "On oxides and fluorides with a U it was mostly too low, and came within a quarter of the measured ordering temperature for 7 of 9 in our first test but only 1 of 11 in a second, where it gave 0.1 to 2 times the measured one, and it was far too high for a ferromagnetic iodide."}, "notes": ["These values belong to the calculated collinear order, which may well not be the real one, and another order would have others.", "The couplings are from the energies of collinear orders, with the relaxed crystal held. 20 runs were made, in cells of up to 36 atoms. The k-meshes have 18 to 45 points.", "The Curie–Weiss temperature is much rougher than an ordering temperature, and can have the wrong sign where couplings compete.", "A coupling's neighbours are the number of such pairs that an atom of its first site has, on average.", "With the same couplings, quantum spins S would have mean-field and Curie–Weiss temperatures (S + 1)/S times as large as these classical ones.", "With a U the couplings and magnons may still be too strong. Classical spins order too low, which can hide that in the temperature.", "The values leave out spin–orbit coupling.", "The remaining notes are on the crystal's structure and ground state.", "r²SCAN+U can choose the wrong magnetic order, or give one to a crystal that really has none.", "A U can give moments to a compound with one d electron that really has none, as it does the metal SrVO₃, and VO₂, whose ions really pair."], "caution": "The crystal's structure or ground state is in some doubt; see the notes after the results.", "values": {"curie_temperature_K": 12, "mean_field_temperature_K": 19, "curie_weiss_temperature_K": 19, "model_keeps_the_order": true, "magnon_bandwidth_meV": 15, "spin_wave_stiffness_meV_Å2": 24, "exchange_stiffness_pJ_per_m": 0.07, "mean_spins_with_what_they_induce_μB": {"V": 1.0}, "chief_couplings": [{"pair": "V–V", "distance_Å": 5.1, "neighbours": 2, "J_meV": 1.0}, {"pair": "V–V", "distance_Å": 5.23, "neighbours": 4, "J_meV": 0.71}, {"pair": "V–V", "distance_Å": 5.69, "neighbours": 2, "J_meV": 0.02}, {"pair": "V–V", "distance_Å": 7.67, "neighbours": 4, "J_meV": 0.01}]}, "structure": {"cell": {"a": 5.1, "b": 9.128, "c": 5.693, "beta": 91.74}, "sites": [["Ba", "2a", 0, 0, 0], ["V", "2b", 0, 0.3397, 0.5], ["W", "2b", 0, 0.6646, 0.5], ["O", "4c", 0.1089, 0.5034, 0.3118], ["O", "4c", 0.2036, 0.8009, 0.3105], ["O", "4c", 0.2041, 0.1997, 0.302]], "relaxed_in": "r²SCAN+U (U = 1 eV on V and 3 eV on W)", "starting_structure": "a calculated one from the Alexandria database"}, "ground_state": {"method": "r²SCAN+U", "program": "dft", "energy_above_hull_meV_per_atom": 48, "magnetic_order": "ferromagnetic", "kind_of_order_is_decided_in_this_method": false}, "notes_on_the_results": {"notes": ["They are fitted to E = −Σ J e·e over pairs of unit vectors, so a positive J favours parallel spins. There are 7 couplings, out to 7.8 Å, which take in those of longer bonds. Of the couplings, 3 are too small to tell from none, and taken as none. The fit misses the energies by 0.01 meV per spin, where those energies span 3.5 meV per spin.", "All of one atom's couplings add up to: V +4.95 meV.", "In the model this order is stable against every small turn, so no spiral, canting or other order lies lower.", "The magnons are from linear spin-wave theory without anisotropy. Their stiffness is the geometric mean of three principal values that run from 3.2 to 71 meV Å².", "The remaining notes are on the crystal's structure and ground state.", "The magnetic order is undecided, since the lowest states are too close to rank with confidence."]}, "run_times": {"this_property": ["r²SCAN+U single point, 6 runs (18 atoms, spin-polarised): from 33 s to 45 s (both of those: 36 k-points) on 4 vCPUs (AMD EPYC), summing to 3.7 min.", "r²SCAN+U single point, 14 runs (spin-polarised): from 14 s (18 atoms, 36 k-points) to 47 s (36 atoms, 3×3×3 k-mesh) on 16 vCPUs (AMD EPYC), summing to 7.0 min.", "UppASD, classical Heisenberg Monte Carlo temperature scan with the model's ground state and spin waves (1 spin and 6 couplings per cell, supercells of some thousands of spins): 17 s on 16 vCPUs (Intel Xeon).", "Together these used 2.2 vCPU-hours."]}}